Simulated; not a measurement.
{"formula": "CaRh2O4", "space_group": "Fd-3m", "property": "spin–orbit splittings at the band edges", "method": {"name": "r²SCAN with spin–orbit coupling", "program": "dft", "known_error": "In our tests on 11 semiconductors with no atom heavier than tellurium, r²SCAN's split-off energies were typically 5% under the measured ones (in Carrier and Wei, arXiv:cond-mat/0403409), while its gaps are usually too narrow, and its spin splittings have had only one test against measurement (Sakano et al., arXiv:1205.3005)."}, "notes": ["The bands, and so the gap, were made self-consistent with spin–orbit coupling, with no atom moved.", "The crystal has an inversion, which with time reversal keeps every level twofold, so no band's spins are split.", "Coordinates of k are in the reciprocal axes of the conventional cell.", "The remaining notes are on the crystal's structure and ground state.", "In our tests on compounds of Rh, Ir, Pd, Pt or Au with oxygen or a halogen, the gap in r²SCAN was typically 30 to 50% narrower than HSE06's, which may itself be too wide."], "values": {"r²SCAN_gap_without_the_coupling_eV": 1.62, "r²SCAN_gap_with_the_coupling_eV": 1.61, "valence_top_at": "L", "conduction_bottom_at": "near k = (0.96, 0, 0)", "valence_spin_splitting_meV": 0, "valence_spin_splitting_coefficient_α_eV_Å": 0, "conduction_spin_splitting_meV": 0, "conduction_spin_splitting_coefficient_α_eV_Å": 0}, "structure": {"origin_choice": 2, "cell": {"a": 8.869}, "sites": [["Ca", "8a", 0.125, 0.125, 0.125], ["Rh", "16d", 0.5, 0.5, 0.5], ["O", "32e", 0.2691, 0.2691, 0.2691]], "relaxed_in": "r²SCAN", "starting_structure": "a calculated one from the Open Quantum Materials Database"}, "ground_state": {"method": "r²SCAN", "program": "dft", "energy_above_hull_meV_per_atom": 67, "magnetic_order": "none"}, "notes_on_the_results": {"notes": ["Without the coupling, neither edge is a threefold level that lies clear of the other bands, so no split-off energy is given.", "The remaining notes are on the crystal's structure and ground state.", "The crystal lies 67 meV per atom above another structure of this formula, a measured one (COD 4000544) in space group Pnma."]}, "run_times": {"this_property": ["r²SCAN+SOC single point with band energies (14 atoms, 4×4×4 k-mesh, with a search for the band edges over many further k-points): 8 s on 16 vCPUs (AMD EPYC)."]}}